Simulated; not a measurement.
{"formula": "Sr2IrPd3Ge4", "space_group": "P-4m2", "property": "Bader charges", "method": {"name": "r²SCAN, with Bader's analysis of the density", "program": "our DFT code", "known_error": "In our tests on over 100 crystals, our DFT code's and VASP's mean charges of an element differed by 0.01 e in the median, and by about 0.3 e at most, in perchlorates, where our DFT code's match a calculation with all the electrons."}, "notes": ["Sites are numbered by element in the order of the structure's list, and are given only where an element's atoms differ by 0.05 e or more.", "A Bader charge is not an oxidation state: in a salt it's usually smaller, and in an alloy it also counts how the atoms share the space.", "Our own script averages the atoms' charges, and gives any maximum of the density on a bond between two like atoms of a non-metal or metalloid to those atoms.", "Electrons between the atoms, as in an electride, count as an atom's unless the density has a maximum there.", "The values leave out spin–orbit coupling."], "values": {"mean_charges_e": {"Sr": 1.41, "Ir": -0.9, "Pd": -0.7, "Ge": 0.05}, "charges_of_unlike_sites_e": {"Pd1": -0.47, "Pd2": -0.81, "Ge1": 0.02, "Ge2": 0.02, "Ge3": 0.07}, "mean_basin_volumes_Å3": {"Sr": 17.8, "Ir": 23.4, "Pd": 21.0, "Ge": 18.1}}, "structure": {"cell": {"a": 4.287, "c": 10.577}, "sites": [["Sr", "2g", 0, 0.5, 0.2532], ["Ir", "1a", 0, 0, 0], ["Pd", "1b", 0.5, 0.5, 0], ["Pd", "2g", 0, 0.5, 0.6318], ["Ge", "1c", 0.5, 0.5, 0.5], ["Ge", "1d", 0, 0, 0.5], ["Ge", "2g", 0, 0.5, 0.8759]], "relaxed_in": "r²SCAN", "starting_structure": "a calculated one from the Alexandria database"}, "ground_state": {"method": "r²SCAN", "program": "our DFT code", "energy_above_hull_meV_per_atom": 35, "magnetic_order": "none"}, "run_times": {"this_property": ["Our DFT code, r²SCAN single point with Bader charges (10 atoms, 432 k-points): 45 s on 4 vCPUs (AMD EPYC)."]}}